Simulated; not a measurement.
{"formula": "GeSb", "space_group": "C2/m", "property": "phonon spectrum", "method": {"name": "harmonic phonons by finite displacements in r²SCAN+rVV10", "program": "The DFT code for the forces and phonopy 4.13 for the interpolation, with our own scripts for the force constants and sums", "known_error": "In our tests of r²SCAN on insulators without moments, the highest optical frequency at Γ, without any longitudinal shift, was typically 1.3% from the measured one (91 crystals) and the entropy at 298 K 1.2% (62), with nine in ten within about 6 and 4%, but one soft polar mode was 30% too low."}, "notes": ["The force constants are from frozen waves at 6 distinct wavevectors, on a superlattice that is at least 8 Å across.", "The LO–TO splitting is from Born charges and ε∞ found by perturbation theory with r²SCAN.", "The sums over the modes are given whether or not the crystal survives to each temperature, and leave out anharmonicity and thermal expansion.", "An instability between the calculated wavevectors could be missed, as could a weak one to a uniform strain.", "The Debye temperature is that of a Debye spectrum with the same mean frequency, and can lie far from the usual one, which rests on the sound waves.", "The dispersion's lines are in the reciprocal axes of the conventional cell, and run from Γ up to the wave that doubles the primitive cell. A point with * is interpolated, which is least sure for the lowest branches, and can make a real mode imaginary. At ζ = 0 the longitudinal modes have their shift for that direction. On a superlattice under 10 Å across, a low mode with * can be off by half or more, as one was in our test of HfVGe.", "Wavevectors q are in the reciprocal axes of the conventional cell.", "The values leave out spin–orbit coupling."], "caution": "Some of these results are doubtful; see the notes after them.", "values": {"has_imaginary_modes": false, "highest_frequency_cm-1": 278, "optical_frequencies_at_gamma_cm-1": [42, 45, 45, 54, 58, 58, 62, 67, 69, 80, 91, 104, 110, 127, 128, 158, 174, 183, 199, 201, 207, 210, 212, 213, 218, 221, 223, 224, 224, 229, 258, 271, 278], "frequencies_at_zone_boundary_cm-1": {"q = (0, 0, 1/2)": [21, 25, 25, 33, 47, 51, 57, 59, 59, 67, 67, 69, 76, 93, 96, 114, 123, 129, 156, 175, 182, 199, 201, 206, 208, 213, 214, 219, 220, 222, 225, 226, 233, 258, 273, 274], "q = (1, 0, 0)": [25, 26, 40, 44, 52, 53, 54, 57, 59, 64, 64, 65, 77, 89, 93, 113, 123, 128, 159, 174, 182, 198, 200, 206, 208, 211, 213, 218, 220, 221, 226, 226, 233, 259, 272, 274], "q = (1, 0, 1/2)": [33, 33, 37, 48, 49, 52, 53, 59, 59, 64, 64, 71, 82, 84, 107, 107, 120, 127, 155, 175, 182, 198, 200, 206, 209, 212, 212, 217, 220, 222, 224, 227, 231, 259, 270, 277], "q = (1/2, 1/2, 0)": [49, 52, 55, 55, 64, 70, 72, 72, 76, 83, 86, 90, 92, 100, 104, 125, 131, 134, 154, 172, 174, 196, 197, 199, 204, 204, 205, 211, 213, 214, 216, 218, 223, 257, 269, 269], "q = (1/2, 1/2, 1/2)": [52, 56, 62, 62, 64, 66, 72, 74, 76, 81, 86, 93, 93, 97, 101, 125, 128, 134, 153, 173, 173, 195, 197, 199, 204, 204, 206, 210, 212, 213, 218, 219, 223, 257, 268, 269]}, "dispersion_cm-1": {"(ζ, 0, 0)": {"ζ = 0": [0, 0, 0, 42, 45, 45, 54, 58, 58, 62, 67, 69, 80, 92, 104, 110, 127, 129, 159, 174, 183, 199, 201, 207, 210, 211, 213, 218, 221, 223, 224, 224, 229, 258, 271, 278], "ζ = 1/2*": [14, 25, 31, 36, 45, 51, 54, 58, 60, 62, 66, 66, 78, 91, 100, 111, 125, 128, 159, 174, 182, 199, 201, 206, 209, 212, 213, 218, 220, 222, 225, 226, 231, 258, 271, 276], "ζ = 1": [25, 26, 40, 44, 52, 53, 54, 57, 59, 64, 64, 65, 77, 89, 93, 113, 123, 128, 159, 174, 182, 198, 200, 206, 208, 211, 213, 218, 220, 221, 226, 226, 233, 259, 272, 274]}, "(0, ζ, 0)": {"ζ = 0": [0, 0, 0, 42, 45, 45, 54, 58, 58, 62, 67, 69, 80, 91, 104, 110, 127, 129, 158, 174, 183, 199, 201, 207, 210, 212, 213, 218, 221, 223, 224, 224, 229, 258, 271, 278], "ζ = 1/2*": [51, 54, 55, 59, 60, 65, 73, 73, 76, 81, 89, 90, 92, 102, 103, 126, 129, 135, 154, 172, 174, 196, 197, 199, 204, 205, 205, 211, 212, 216, 217, 218, 222, 257, 269, 270], "ζ = 1": [25, 26, 40, 44, 52, 53, 54, 57, 59, 64, 64, 65, 77, 89, 93, 113, 123, 128, 159, 174, 182, 198, 200, 206, 208, 211, 213, 218, 220, 221, 226, 226, 233, 259, 272, 274]}, "(0, 0, ζ)": {"ζ = 0": [0, 0, 0, 42, 45, 45, 54, 58, 58, 62, 67, 69, 80, 91, 105, 110, 127, 129, 159, 174, 183, 199, 201, 207, 210, 211, 213, 218, 221, 223, 224, 224, 229, 258, 271, 278], "ζ = 1/4*": [13, 15, 32, 34, 40, 48, 56, 58, 61, 61, 67, 71, 77, 91, 102, 111, 125, 129, 157, 174, 182, 199, 201, 207, 209, 212, 214, 218, 220, 222, 225, 225, 231, 258, 272, 276], "ζ = 1/2": [21, 25, 25, 33, 47, 51, 57, 59, 59, 67, 67, 69, 76, 93, 96, 114, 123, 129, 156, 175, 182, 199, 201, 206, 208, 213, 214, 219, 220, 222, 225, 226, 233, 258, 273, 274]}}, "density_of_states": {"bin_width_cm-1": 20, "percent_of_modes": [1, 4, 11, 14, 10, 4, 6, 3, 5, 6, 21, 7, 3, 6]}, "mean_frequency_cm-1": 145, "mean_frequency_by_element_cm-1": {"Ge": 176, "Sb": 114}, "debye_temperature_of_the_mean_frequency_K": 278, "widest_gap_cm-1": 23, "branch_groups": [{"branches": 18, "range_cm-1": [0, 135], "kinetic_energy_percent": {"Sb": 72, "Ge": 28}}, {"branches": 1, "range_cm-1": [151, 159], "kinetic_energy_percent": {"Sb": 55, "Ge": 45}}, {"branches": 2, "range_cm-1": [170, 184], "kinetic_energy_percent": {"Sb": 51, "Ge": 49}}, {"branches": 12, "range_cm-1": [195, 233], "kinetic_energy_percent": {"Ge": 72, "Sb": 28}}, {"branches": 1, "range_cm-1": [256, 259], "kinetic_energy_percent": {"Ge": 97}}, {"branches": 2, "range_cm-1": [268, 278], "kinetic_energy_percent": {"Ge": 94}}], "zero_point_energy_meV_per_atom": 27.0, "vibrational_free_energy_meV_per_atom": {"50 K": 26, "100 K": 20, "200 K": -4, "298 K": -39, "600 K": -189, "1000 K": -449}, "vibrational_entropy_J_per_K_mol_atoms": {"50 K": 6.3, "100 K": 15.5, "200 K": 29.5, "298 K": 38.7, "600 K": 55.7, "1000 K": 68.3}, "isochoric_heat_capacity_J_per_K_mol_atoms": {"50 K": 9.6, "100 K": 17.2, "200 K": 22.4, "298 K": 23.7, "600 K": 24.6, "1000 K": 24.8}, "isochoric_specific_heat_at_298_K_J_per_g_K": 0.244, "mean_on_site_force_constant_N_per_m": {"Ge": 156, "Sb": 120}, "rms_displacement_along_one_axis_at_298_K_Å": {"Ge": 0.114, "Sb": 0.115}, "rms_displacement_along_one_axis_at_0_K_Å": {"Ge": 0.044, "Sb": 0.041}, "rms_displacement_by_axis_at_298_K_Å": {"Ge": {"a": 0.129, "b": 0.102, "c": 0.114}, "Sb": {"a": 0.124, "b": 0.107, "c": 0.116}}}, "structure": {"cell": {"a": 16.386, "b": 4.131, "c": 10.156, "beta": 100.24}, "sites": [["Ge", "4i", 0.0643, 0, 0.0836], ["Ge", "4i", 0.2602, 0, 0.7117], ["Ge", "4i", 0.3724, 0, 0.5821], ["Sb", "4i", 0.0288, 0, 0.332], ["Sb", "4i", 0.3408, 0, 0.9622], ["Sb", "4i", 0.3441, 0, 0.316]], "relaxed_in": "r²SCAN+rVV10", "starting_structure": "a calculated one from the Alexandria database"}, "ground_state": {"method": "r²SCAN+rVV10", "program": "dft", "energy_above_hull_meV_per_atom": 53, "magnetic_order": "none"}, "notes_on_the_results": {"notes": ["The optical frequencies at Γ are without the shift of the longitudinal modes, which takes none above the highest.", "The zone's boundary is listed only where a wave doubles the cell. The softest mode there has 69% of its kinetic energy on Sb and 31% on Ge.", "The displacements are rough, since they rest on long waves that slide layers, chains or molecules past one another.", "The remaining notes are on the crystal's structure and ground state.", "Learned potentials relaxed some other structures of this formula and put them higher, and DFT didn't calculate them, so one may still be lower.", "In r²SCAN+rVV10, a gap as narrow as this crystal's is often half the real one, or less."]}, "run_times": {"this_property": ["r²SCAN+rVV10 single point, 97 runs: from 13 s (12 atoms, 192 k-points) to 2.1 min (24 atoms, 96 k-points) on 16 vCPUs, summing to 1.7 h.", "r²SCAN DFPT permittivity and Born charges with their ground state (12 atoms, 120 k-points, 450-point k-mesh for the density and further k-points of its own for the field's response): 2.0 min on 16 vCPUs (AMD EPYC).", "phonopy, phonon spectrum and thermal properties from given force constants (12 atoms): 4 s on 4 vCPUs (AMD EPYC).", "phonopy, phonon density of states from given force constants (12 atoms): 2 s on 4 vCPUs (AMD EPYC).", "phonopy, phonon dispersion from given force constants (12 atoms): 1 s on 4 vCPUs (AMD EPYC).", "Together these used 29 vCPU-hours."]}}